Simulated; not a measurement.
{"material": "amorphous Hf₆₇Mg₃₃ oxide", "family": "amorphous high-κ oxides", "design": {"base": "Hf", "second": "Mg", "second_percent": 33, "third": null, "third_percent": 0, "fourth": null, "fourth_percent": 0, "nitrogen": 0}, "nominal_atomic_percent": {"Hf": 25.09, "Mg": 12.36, "O": 62.55}, "method": "One cell of this glass, which learned potentials quenched from the melt and DFT then relaxed. One cell's values scatter about the glass's. Springs kept the hot anions from pairing. So fast a quench leaves more disorder than a real glass has, and the composition may really crystallise or unmix. VASP then calculated the cells in r²SCAN+rVV10 at one k-point, without spin. A cell counts as relaxed if no force is over 0.15 eV/Å. A learned potential proposes how the ions follow a strain or a field, and directions in which it slides are pinned. That can leave one cell's modulus a fifth too high. The moduli are Voigt's averages, an upper bound. Neighbours are counted within 1.32 times the cation's usual distance to its three nearest anions, and their means are over the cations. The mean bond length averages each kind of bond's median. The formation energy is from the elements' crystals and molecules, whose runs had their own cutoff and k-meshes, with no correction. The electrons' responses are plain r²SCAN's. The spectrum is of independent electrons on a finer mesh, with the empty bands raised by HSE06's shift. Tauc's line is fitted where α is 30,000 to 200,000 per cm, and no gap is given where it ends well below the cells' lowest transitions. The index is at 633 nm, from ε∞ in a finite field, with that spectrum's dispersion.", "check_against_measurements": {"summary": "Against measurements on dense films and bulk glasses of oxides and oxynitrides, this method's mean error, and its root-mean-square error in a change, were: density 1% low and 5% (45 cases); Young's modulus 18% low and 21% (29 cases); index 1% high and 3% (34 cases); dielectric constant κ 3% low and 37% (76 cases); Tauc gap 13% low and 23% (31 cases, and 1 with no value). Over amorphous materials of all sorts, they were 1% high and 2% for 50 bond lengths, and 1% high and 13% for 53 coordination numbers. No formation energy or thermal conductivity was compared.", "properties": {"density": {"bar": "met", "least_change_taken_as_resolved": "12%"}, "Young's modulus": {"bar": "missed, with an error in a change of 21% (23% among films), against a bar of 11% and 64% for predicting no change", "least_change_taken_as_resolved": "26%"}, "refractive index": {"bar": "missed, with an error in a change of 4.1% among films, against a bar of 3.5% and 19% for predicting no change", "least_change_taken_as_resolved": "7%"}, "dielectric constant κ": {"bar": "missed, with an error in a change of 37% (45% among films), against a bar of 15% and 90% for predicting no change", "least_change_taken_as_resolved": "57%"}, "Tauc gap": {"bar": "missed, with an error in a change of 23%, against a bar of 9% and 39% for predicting no change", "least_change_taken_as_resolved": "26%"}, "mean bond length": {"bar": "missed, with an error in a change of 2.7% among films, against a bar of 2% and 22% for predicting no change", "least_change_taken_as_resolved": "4%"}, "mean coordination number": {"bar": "missed, with an error in a change of 13% (15% among films), against a bar of 10% and 69% for predicting no change", "least_change_taken_as_resolved": "17%"}}}, "atoms_in_the_cell": {"Hf": 25, "Mg": 12, "O": 62}, "density_g_per_cm3": 8.103, "youngs_modulus_gpa": 152.946, "mean_coordination": 5.946, "mean_bond_length_angstrom": 2.091, "formation_energy_ev_per_atom": -3.547, "bulk_modulus_gpa": 119.407, "shear_modulus_gpa": 59.442, "failures": [], "structure_from_the_learned_potential": {"cubic_cell_side_angstrom": 10.571, "positions_angstrom": {"Hf": [[4.172, 4.502, 1.201], [1.338, 0.636, 4.707], [6.178, 4.162, 5.9], [7.929, 9.931, 9.541], [4.965, 9.591, 8.573], [1.404, 2.755, 2.185], [1.899, 9.955, 1.469], [8.873, 6.089, 4.646], [7.093, 4.16, 2.776], [9.74, 2.357, 9.634], [3.739, 1.574, 6.946], [1.538, 6.596, 2.553], [6.299, 9.429, 5.713], [9.596, 8.862, 3.535], [2.75, 4.333, 4.81], [4.602, 7.532, 0.474], [0.493, 7.534, 6.428], [10.137, 3.329, 5.704], [10.403, 7.655, 9.826], [8.634, 4.797, 8.278], [4.792, 4.442, 8.619], [4.589, 1.728, 3.336], [6.48, 1.829, 0.52], [2.806, 2.094, 9.928], [9.204, 10.23, 6.519]], "Mg": [[6.88, 7.3, 8.177], [9.996, 4.79, 1.071], [1.364, 4.574, 8.135], [6.253, 6.982, 3.315], [7.257, 1.867, 7.657], [9.317, 1.168, 1.932], [4.036, 7.138, 5.512], [1.402, 10.327, 8.496], [5.167, 9.488, 2.709], [7.449, 1.24, 4.079], [2.744, 7.191, 8.265], [7.848, 7.148, 0.947]], "O": [[5.302, 8.08, 7.08], [2.003, 0.571, 6.603], [1.181, 2.699, 4.319], [0.211, 9.486, 5.189], [8.422, 0.955, 0.192], [1.215, 4.62, 6.054], [3.658, 8.339, 9.44], [5.462, 5.419, 2.491], [0.581, 0.708, 2.627], [10.05, 4.432, 9.728], [3.285, 3.479, 2.916], [10.022, 1.339, 5.574], [0.11, 6.978, 4.415], [7.765, 3.124, 9.256], [5.291, 8.227, 4.398], [6.21, 2.88, 4.349], [8.912, 8.719, 0.212], [3.118, 6.317, 1.295], [7.579, 9.205, 7.646], [8.983, 0.752, 8.296], [6.513, 5.344, 7.766], [8.358, 8.623, 5.315], [3.162, 5.425, 8.539], [0.957, 1.445, 9.433], [9.37, 6.015, 6.582], [6.896, 5.607, 4.612], [5.737, 0.212, 4.138], [5.43, 0.606, 1.612], [2.652, 1.275, 1.197], [10.474, 9.03, 7.775], [7.751, 2.295, 2.262], [8.107, 5.196, 1.457], [2.409, 7.772, 6.453], [1.126, 9.27, 10.288], [3.437, 0.412, 8.873], [6.121, 8.008, 1.681], [2.937, 3.039, 8.1], [5.021, 0.038, 6.8], [0.213, 6.622, 0.847], [5.489, 2.827, 7.341], [0.853, 8.6, 2.559], [5.528, 3.086, 1.86], [4.767, 3.006, 10.126], [6.25, 8.468, 9.738], [2.824, 6.207, 4.072], [8.579, 10.45, 3.194], [10.25, 3.333, 7.709], [0.818, 6.649, 8.312], [3.029, 0.379, 3.627], [9.098, 4.21, 4.105], [3.734, 2.466, 5.188], [8.547, 6.656, 9.208], [7.503, 0.627, 5.976], [6.249, 0.559, 9.356], [2.323, 3.717, 0.476], [10.272, 2.72, 1.077], [4.336, 5.077, 5.932], [0.848, 4.733, 2.59], [8.065, 3.548, 6.508], [8.368, 7.337, 3.032], [5.174, 5.644, 10.305], [3.577, 8.935, 1.623]]}}, "structure_relaxed_by_dft": {"cubic_cell_side_angstrom": 10.56, "positions_angstrom": {"Hf": [[4.157, 4.5, 1.188], [1.33, 0.638, 4.707], [6.181, 4.151, 5.897], [7.918, 9.925, 9.53], [4.967, 9.585, 8.549], [1.403, 2.754, 2.186], [1.917, 9.957, 1.487], [8.853, 6.088, 4.639], [7.077, 4.149, 2.773], [9.73, 2.357, 9.63], [3.737, 1.569, 6.936], [1.551, 6.602, 2.559], [6.295, 9.418, 5.693], [9.59, 8.843, 3.521], [2.746, 4.319, 4.807], [4.604, 7.523, 0.453], [0.483, 7.52, 6.422], [10.122, 3.335, 5.706], [10.394, 7.66, 9.822], [8.618, 4.793, 8.284], [4.777, 4.442, 8.589], [4.575, 1.716, 3.294], [6.481, 1.839, 0.499], [2.809, 2.096, 9.914], [9.192, 10.219, 6.512]], "Mg": [[6.883, 7.299, 8.16], [10.0, 4.789, 1.087], [1.36, 4.574, 8.136], [6.241, 6.965, 3.3], [7.253, 1.861, 7.644], [9.305, 1.167, 1.935], [4.034, 7.126, 5.507], [1.401, 10.322, 8.494], [5.174, 9.468, 2.689], [7.436, 1.246, 4.073], [2.732, 7.183, 8.253], [7.851, 7.13, 0.945]], "O": [[5.305, 8.067, 7.06], [1.991, 0.563, 6.603], [1.183, 2.706, 4.326], [0.202, 9.474, 5.189], [8.42, 0.946, 0.195], [1.211, 4.631, 6.055], [3.654, 8.338, 9.413], [5.448, 5.404, 2.489], [0.581, 0.719, 2.63], [10.028, 4.435, 9.73], [3.287, 3.477, 2.913], [10.009, 1.346, 5.568], [0.108, 6.972, 4.409], [7.743, 3.108, 9.256], [5.291, 8.217, 4.38], [6.187, 2.881, 4.338], [8.904, 8.717, 0.22], [3.118, 6.31, 1.293], [7.561, 9.208, 7.63], [8.974, 0.757, 8.287], [6.512, 5.339, 7.751], [8.353, 8.587, 5.312], [3.142, 5.423, 8.569], [0.957, 1.443, 9.44], [9.353, 5.994, 6.575], [6.881, 5.592, 4.6], [5.728, 0.213, 4.117], [5.428, 0.594, 1.584], [2.673, 1.287, 1.206], [10.45, 9.021, 7.785], [7.736, 2.284, 2.259], [8.099, 5.181, 1.451], [2.401, 7.76, 6.442], [1.139, 9.264, 10.29], [3.448, 0.425, 8.858], [6.121, 7.985, 1.665], [2.93, 3.042, 8.085], [5.015, 0.036, 6.777], [0.205, 6.631, 0.866], [5.483, 2.81, 7.332], [0.87, 8.603, 2.573], [5.515, 3.076, 1.841], [4.757, 3.009, 10.1], [6.246, 8.467, 9.723], [2.839, 6.193, 4.076], [8.578, 10.442, 3.21], [10.233, 3.327, 7.717], [0.808, 6.639, 8.308], [3.006, 0.364, 3.599], [9.074, 4.196, 4.105], [3.716, 2.438, 5.17], [8.538, 6.662, 9.195], [7.494, 0.627, 5.963], [6.242, 0.564, 9.337], [2.307, 3.715, 0.475], [10.259, 2.723, 1.084], [4.325, 5.046, 5.974], [0.862, 4.738, 2.597], [8.058, 3.529, 6.511], [8.36, 7.323, 3.017], [5.175, 5.638, 10.285], [3.58, 8.918, 1.614]]}}, "run_times": ["melt and quench on the learned potential PET-MAD-S 1.6 (with VASP's single points, to correct its pressure), 6 runs (99 to 101 atoms): 3,745 to 10,158 s each on 4 vCPUs (AMD EPYC, Intel Xeon).", "r²SCAN+rVV10 relaxation in VASP, 6 runs (99 to 101 atoms): 242 to 512 s each on 16 vCPUs (AMD EPYC, Intel Xeon).", "r²SCAN response to a field in VASP, 4 runs (99 to 101 atoms): 745 to 1,929 s each on 16 vCPUs (AMD EPYC, Intel Xeon).", "r²SCAN+rVV10 force constants in VASP, 4 runs (99 to 101 atoms): 468 to 816 s each on 16 vCPUs (AMD EPYC, Intel Xeon).", "r²SCAN+rVV10 elastic constants in VASP, 5 runs (99 to 101 atoms): 737 to 1,262 s each on 16 vCPUs (AMD EPYC, Intel Xeon).", "HSE06 levels in VASP, 4 runs (99 to 101 atoms): 170 to 598 s each on 16 vCPUs (AMD EPYC, Intel Xeon).", "r²SCAN optical spectrum in VASP, 4 runs (99 to 101 atoms): 441 to 832 s each on 16 vCPUs (AMD EPYC, Intel Xeon).", "r²SCAN+rVV10 elastic constants in VASP, with no result: 819 s on 16 vCPUs (Intel Xeon)."]}